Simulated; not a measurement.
{"formula": "ZrSe5", "space_group": "Cmcm", "property": "surface energy and work function", "of": {"face": "(0 2 1)", "terminations": ["Se, with Se at 1.16 Å, Zr at 1.99 Å and Se at 3.75 Å beneath it as cut", "Se, with Se at 0.62 Å, Se at 1.16 Å, Zr at 1.99 Å, Se at 2.13 Å and Se at 3.75 Å beneath it as cut"]}, "method": {"name": "r²SCAN+rVV10 on a slab", "program": "dft", "known_error": "In our r²SCAN tests, work functions were 0.2 eV too low on average and up to 0.7 (37 faces of 16 crystals), and five elements' mean surface energies within 21% of measurement; compounds' are untested."}, "notes": ["The surface stress is rough: in our test on one face of a metal, it went from 0.8 to 1.9 N/m with the mesh and the thickness.", "Layers, chains or molecules can stay where the learned potential left them, with forces under the limit, so the outer atoms' moves are unsure.", "The cut isn't flat, but goes round some atoms.", "The cut breaks 1.9 Zr–Se (2.77 Å) bonds per nm², besides 3.8 Se–Se (3.04 Å) contacts, for the two new faces together.", "The slab's two sides differ, so its energy and stress are their means, and any pair of numbers is in the order of the terminations.", "The slab is bare and stoichiometric. A learned potential (PET-OMat) chose its cut and starting positions, from which r²SCAN+rVV10 relaxed it, with its middle held. A reconstruction may have been missed, and no other thickness was tried."], "caution": "Some of these results are doubtful; see the notes after them.", "structure": {"cell": {"a": 3.705, "b": 13.807, "c": 12.355}, "sites": [["Zr", "4c", 0, 0.1762, 0.25], ["Se", "4c", 0, 0.8222, 0.25], ["Se", "8f", 0, 0.2825, 0.0601], ["Se", "8f", 0, 0.441, 0.6541]], "relaxed_in": "r²SCAN+rVV10", "starting_structure": "a calculated one, made by putting other elements into a structure from the Materials Project or the Crystallography Open Database and relaxing it with the learned potential PET-OMat", "slab": {"atoms": 24, "thickness_A": 12.1, "surface_cell": {"a": 3.7, "b": 14.27, "gamma": 82.5}}}, "values": {"mean_surface_energy_J_per_m2": 0.34, "work_function_eV": null, "mean_tensile_surface_stress_averaged_over_directions_N_per_m": 0.3, "outer_atoms_move_out_from_slab_middle_A": [{"Se": -0.02}, {"Se": -0.04}]}, "ground_state": {"method": "r²SCAN+rVV10", "program": "dft", "energy_above_hull_meV_per_atom": 37, "magnetic_order": "none"}, "notes_on_the_results": {"notes": ["The crystal has next to no gap, but the slab has one of 0.35 eV, and its Fermi level is taken at the middle of that. So its levels are unreliable, and aren't given as values.", "Another cut of this face gives 0.3 J/m², as the mean of its two sides.", "Another cut of this face gives 0.3 J/m².", "The remaining notes are on the crystal's structure and ground state.", "The ground state's bands, in r²SCAN+rVV10, touch or overlap only slightly, and that functional can close a real gap."]}, "run_times": {"this_property": ["The learned potential PET-OMat, first guess at the structure, which DFT may not use (12 atoms): 8 s on 4 vCPUs (AMD EPYC).", "The learned potential PET-OMat, screening and relaxations of candidate slabs, 3 runs (at most 128 atoms): from 59 s (1 face) to 4.8 min (13 faces) on 16 vCPUs, summing to 9.1 min.", "r²SCAN+rVV10 relaxation in a fixed cell, 6 runs (cell with vacuum): from 24 s (24 atoms, 30 k-points, 5 steps) to 4.1 min (48 atoms, 20 k-points, 10 steps) on 16 vCPUs (AMD EPYC), summing to 14 min.", "r²SCAN+rVV10 single point, 10 runs: from 28 s (12 atoms, 750 k-points) to 3.9 min (48 atoms, 45 k-points, cell with vacuum) on 16 vCPUs (AMD EPYC), summing to 15 min.", "r²SCAN+rVV10 single point with band energies, 5 runs (cell with vacuum): from 39 s (24 atoms, 75 k-points, bands at 21 k-points) to 3.9 min (48 atoms, 45 k-points, bands at 14 k-points) on 16 vCPUs, summing to 11 min.", "Together these used 13 vCPU-hours.", "These runs were for 6 cuts of its faces together."]}}